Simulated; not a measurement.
{"formula": "Ni3Se4", "space_group": "C2/m", "property": "magnetocrystalline anisotropy and orbital moments", "method": {"name": "r²SCAN with spin–orbit coupling, in the projected form, by second variation, summed by tetrahedra, without the spins' canting", "program": "dft", "known_error": "On 20 ferromagnetic metals in our tests, given their measured structures and orders, it had the measured easy direction for 16 and the anisotropy constant within a factor of two for 10, but another order can reverse its sign. r²SCAN has no unique form for spins that can tilt. On 60 random magnets with small cells, in the DFT code but with smearing, older PAW data and coarser k-meshes, the spin–orbit part in its multicollinear form, which we trust less, differed from the projected form's by a median of 21%, and had the other sign for 6."}, "notes": ["The anisotropy is for 0 K, and includes the dipolar energy. We haven't tested the orbital moments against measurements.", "The remaining notes are on the crystal's structure and ground state.", "A real form can lie above another if it is made at high pressure or temperature. DFT can also misrank two forms, as r²SCAN puts rutile above anatase, and hcp Co above bcc.", "Without a U, r²SCAN can turn an insulating sulfide or selenide with moments into a metal, as r²SCAN did GaV₄S₈ in our tests, though most such metals had no gap in HSE06 either.", "r²SCAN can give a metal moments that are too large, or that the real one lacks, and can choose the wrong order."], "values": {"anisotropy_constant_MJ_per_m3": 0.91, "anisotropy_energy_meV_per_magnetic_atom": 0.23, "easy_axis": "[−0.02 0 1]", "hard_axis": "[0.91 0 1]", "direction_is_clear_of_the_k_point_error": true, "orbital_moments_μB": {"spins along [−0.02 0 1]": {"Ni1": 0.055, "Ni2": 0.045, "Se1": 0.015}, "spins along b": {"Ni1": 0.054, "Ni2": 0.042, "Se1": 0.007}}}, "structure": {"cell": {"a": 12.333, "b": 3.637, "c": 6.22, "beta": 121.59}, "sites": [["Ni", "2a", 0, 0, 0], ["Ni", "4i", 0.2598, 0, 0.2463], ["Se", "4i", 0.1217, 0, 0.785], ["Se", "4i", 0.3663, 0, 0.7075]], "relaxed_in": "r²SCAN", "starting_structure": "a measured one from the Crystallography Open Database"}, "ground_state": {"method": "r²SCAN", "program": "dft", "energy_above_hull_meV_per_atom": 40, "magnetic_order": "ferrimagnetic"}, "notes_on_the_results": {"notes": ["In the calculated order, spins are opposed in all of the Ni1–Ni2 pairs at 2.73 Å and in none of the Ni2–Ni2 pairs at 3.46 Å. An element's sites are numbered as they come in the structure. The real crystal's pattern can be another.", "Spin–orbit coupling is added to the collinear state by second variation. In r²SCAN the spin moments within atomic spheres are Ni1 −0.92, Ni2 0.74, Se1 −0.04 μB.", "The easiest direction is [−0.02 0 1]. Spins along b cost 0.225 meV per magnetic atom more, and along [0.91 0 1], the hardest, 0.274. The barrier between the first two is K = 0.91 MJ/m³, to within about 0.03 from the k-points and how they are summed.", "In meV per magnetic atom, the energy along b less that along [−0.02 0 1] is made of +0.236 from spin–orbit coupling in second variation with smearing, −0.010 from removing the smearing and −0.001 from the dipolar fields between the atoms (without a sample's shape). Half the change in each element's spin–orbit energy is Ni −0.047, Se +0.277. That splits what two elements cause together equally between them, and would add up to the first part if second order were exact.", "Orbital moments are means over a site's atoms, projected on orthogonalised (Löwdin) atomic orbitals, in second variation, and positive where parallel to the atom's spin.", "The dipolar part is summed over the spin density of the run without spin–orbit coupling. It leaves out each atom's field on itself, taking an atom to be all the points that lie nearest to it.", "In its projected form, r²SCAN sees the spin density only along the direction that is being tested, so a tilt of the spins away from that direction has no exchange field. Symmetry lets the spins cant when they lie along some of these directions. The projected form leaves out the energy of that canting, which can exceed the whole anisotropy, and reverse its sign.", "The finest k-mesh has 9,720 points. The directions' energies are summed on it by tetrahedra, which have no smearing but converge more slowly with the k-mesh. The density, the spin and orbital moments and the elements' shares have a Gaussian smearing of 0.1 eV. The PAW data and the cutoff, of 528 eV, are the defaults of the DFT code.", "The remaining notes are on the crystal's structure and ground state.", "The crystal lies 40 meV per atom above another structure of this formula, one from the Materials Project in space group Fd-3m."]}, "run_times": {"this_property": ["r²SCAN single point (7 atoms, 360 k-points, spin-polarised): 59 s on 4 vCPUs (Intel Xeon).", "NumPy and SciPy, dipolar sum over the spin density: 5 s on 4 vCPUs (Intel Xeon).", "r²SCAN single point with force-theorem magnetic anisotropy, continued from the converged state, 2 runs (7 atoms, 360 k-points, spin-polarised): 6.8 min (2,880-point k-mesh for the non-self-consistent bands) and 12 min (9,720-point k-mesh for the non-self-consistent bands) on 4 vCPUs (Intel Xeon).", "Together these used 81 vCPU-minutes."]}}